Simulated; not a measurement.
{"formula": "SrRh3C", "space_group": "Pm-3m", "property": "optical response and colour of a metal", "method": {"name": "r²SCAN", "program": "dft", "known_error": "In our tests on 21 metals, its reflectance near 633 nm missed the measured one by 4 percentage points in the median, but by 19 to 28 in copper, TiN and AuAl₂, and in an earlier test by 38 in VN."}, "notes": ["The spectrum is that of independent particles, without local fields or spin–orbit coupling. The free electrons' damping isn't calculated, but taken as 0.1 eV. The transitions between bands are smeared by 0.1 eV, and their lifetimes, which would smooth peaks and dips, are left out.", "A reflectance is a flat surface's at normal incidence, and the colour is that of its mirror reflection in daylight. They and ε are means over polarisations. The film is free-standing and has that mean ε, and the sunlight is AM1.5G. The sphere is far smaller than the wavelength, and a value for a range is a mean over photon energy.", "These are the figures of the magnetic order that is given, and can change much with that order. The plasma energy and colour can be far off if the moments are false.", "The lowest plasmon is taken as the first energy at which ε₁ rises through zero with an ε₂ under 2, or under 5 if that zero is sharp. The strongest peak of energy loss can lie far higher. Over 8 eV ε₁ often grazes zero, so the plasmon can be many eV wide, and another zero could have counted. Its energy hasn't been tested against measurement."], "caution": "The crystal's structure or ground state is in some doubt; see the notes after the results.", "structure": {"cell": {"a": 4.21}, "sites": [["Sr", "1a", 0, 0, 0], ["Rh", "3c", 0, 0.5, 0.5], ["C", "1b", 0.5, 0.5, 0.5]], "relaxed_in": "r²SCAN", "starting_structure": "a calculated one from the Alexandria database"}, "values": {"unscreened_plasma_energy_of_free_electrons_eV": 4.13, "lowest_plasmon_eV": 12.3, "interband_onset_eV": null, "reflectance_percent": {"450 nm": 54, "550 nm": 61, "633 nm": 57, "650 nm": 57}, "permittivity_at_633_nm": {"ε1": 3.7, "ε2": 28}, "interband_ε2": {"0.5 eV": 17, "0.75 eV": 14, "1 eV": 14, "1.25 eV": 23, "1.5 eV": 28, "2 eV": 28, "3 eV": 11, "5 eV": 4.3}, "colour_CIELAB": {"L*": 82, "a*": -3, "b*": 6, "C*": 6}, "sunlight_absorbed_by_an_opaque_piece_percent": 45, "daylight_through_a_10_nm_film_percent": 19, "absorption_of_a_small_sphere_in_water_um2_per_um3": {"400 to 700 nm": 16, "700 to 1350 nm": 4.1}, "mean_interband_ε2_from_800_to_2500_nm": 18}, "ground_state": {"method": "r²SCAN", "program": "dft", "energy_above_hull_meV_per_atom": 59, "magnetic_order": "ferromagnetic", "kind_of_order_is_decided_in_this_method": false}, "notes_on_the_results": {"notes": ["The mean ε₁ first rises through zero at 0.82 eV, but with an ε₂ of 15 that is too damped to count as a plasmon. The lowest zero that is sharp, or has little loss, is the plasmon at 12.30 eV.", "Up to 8 eV, the mean ε₂ of the transitions between bands has local peaks of 28 at 1.7 eV and 8.9 at 6.0 eV. It is already over 1 at 0.3 eV, the lowest energy that is looked at, so no onset is given. A clear window, in which it stays under 1 just above the plasmon, is looked for only where the plasmon lies under 5 eV.", "Between 0.5 and 5 eV, a small sphere of it in water absorbs with its most prominent peak at 4.92 eV, where its cross-section for each volume is 73 μm² per μm³ and ε is −0.10 + 4.7i. The sphere's plasmon needs ε₁ near −3.5 and a small ε₂.", "The remaining notes are on the crystal's structure and ground state.", "The magnetic order is undecided, since the lowest states are too close to rank with confidence. DFT often gives a metal weak moments that the real one lacks, so this one's may not be real."]}, "run_times": {"this_property": ["r²SCAN single point with independent-particle optics (5 atoms, 1,372 k-points, 77 bands, k·p interpolation between the k-points, spin-polarised): 2.4 min on 4 vCPUs (Intel Xeon)."]}}